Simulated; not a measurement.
{"formula": "CsNb4Br11", "space_group": "Pmma", "property": "point defect", "of": {"defect": "Te on Br's site", "site": ["Br", "4j", 0.0873, 0.5, 0.2224]}, "method": {"name": "r²SCAN+rVV10 supercell at one k-point, searched from several starting structures in PBEsol, corrected for its size, and set against HSE06's band edges", "program": "VASP 6.6.1, with our DFT code for the band edges and the permittivity, our DFT code for the search for higher spins, and pydefect 0.10.1 for the correction", "known_error": "Twenty-four acceptors' levels were 0.26 eV from measured ones on average, and mostly too deep; formation energies were 0.5 eV off for Schottky and Frenkel pairs, nearly all in halides, and a like calculation of neutral oxygen vacancies was 0.8 eV off."}, "caution": "Some of these results are doubtful; see the notes after them.", "values": {"host_band_gap_eV": 1.09, "stable_charges": null, "transition_levels": [{"charges": "+1/0", "above_valence_band_eV": null, "below_conduction_band_eV": null}, {"charges": "0/-1", "above_valence_band_eV": 0.84, "below_conduction_band_eV": 0.25}], "formation_energy_with_fermi_level_at_valence_band_top_eV": {"+1": null, "0": 0.13, "-1": 0.97}, "formation_energy_with_fermi_level_in_mid_gap_eV": 0.13, "growth_for_these_energies": {"favours_the_defect": "most", "chemical_potentials_from_elements_at_0_K_eV": {"Te": -1.01, "Br": -1.54}, "in_equilibrium_with": ["solid Cs₃Nb₂Br₉ (structure by analogy)", "solid Nb₇Te₆ from the Materials Project", "solid Nb₃TeBr₇ (structure by analogy)"]}, "unpaired_electrons": {"+1": null, "0": 1, "-1": null}, "capture_of_a_carrier": {"charge_before": -1, "captures": "hole", "zero_phonon_line_eV": 0.84, "relaxation_energy_eV": null, "mean_phonon_energy_meV": null, "huang_rhys_factor": null, "classical_barrier_to_nonradiative_capture_eV": null, "emission_peak_if_radiative_eV": null, "emission_width_at_300_K_eV": null}}, "structure": {"cell": {"a": 16.961, "b": 7.289, "c": 7.014}, "sites": [["Cs", "2e", 0.25, 0, 0.4954], ["Nb", "4g", 0, 0.2934, 0], ["Nb", "4j", 0.1388, 0.5, 0.8787], ["Br", "2f", 0.25, 0.5, 0.584], ["Br", "4i", 0.0849, 0, 0.1379], ["Br", "4j", 0.0873, 0.5, 0.2224], ["Br", "4k", 0.25, 0.2623, 0.0137], ["Br", "8l", 0.0778, 0.245, 0.6777]], "relaxed_in": "r²SCAN+rVV10", "starting_structure": "a measured one from the Crystallography Open Database"}, "ground_state": {"method": "r²SCAN+rVV10", "program": "our DFT code", "energy_above_hull_meV_per_atom": 0, "magnetic_order": "none"}, "notes_on_the_results": {"notes": ["Charges from +1 to −1 were calculated, in a supercell of 64 atoms whose images lie 10.1 Å apart. There, at one mean-value k-point, away from Γ, VASP relaxed ten defect structures with PBEsol, and then, with r²SCAN+rVV10, the best at each charge that the defect held. A relaxation stops, often at its first step in the second functional, once it is predicted to gain under 4 meV more in the first or 8 meV in the second, and that gain is counted. One that runs out of steps may have up to 50 meV left. The size correction (after Kumagai and Oba) uses a static permittivity of 6.5 to 9.9 by axis, from our DFT code's perturbation theory with r²SCAN. That functional gives this crystal a direct gap of only 0.51 eV, so the permittivity is a rough one, from a coarse k-mesh that avoids the points of high symmetry. Of three sites it is on the one that is lowest at a charge of −1, by 0.86 and 0.88 eV in PBEsol. Its other charges were started only there, and on another site its levels may differ. Of the five sites that Br has, only three were calculated.", "Aligned by the mean electrostatic potential, HSE06's valence-band top lies 0.35 eV below r²SCAN+rVV10's, and its conduction-band bottom 0.29 eV above r²SCAN+rVV10's, whose gap is 0.46 eV with the supercell's settings. Unless it is said below, a deep level stays put while those edges move, so its depth changes by that edge's shift.", "At a charge of −1, with two unpaired electrons and 72% of the atoms' spin on two Nb, it has 3 Nb at 2.71 to 2.76 Å, where Br had 3 Nb at 2.56 to 2.63 Å. At a charge of 0, with one unpaired electron and 90% of the atoms' spin on two Nb, it has 3 Nb at 2.67 to 2.72 Å, where Br had 3 Nb at 2.56 to 2.63 Å. At a charge of +1, it has 3 Nb at 2.67 to 2.75 Å, where Br had 3 Nb at 2.56 to 2.63 Å.", "Where a closed shell's last filled and first empty orbitals lay close in energy and were at least partly localised, our DFT code relaxed it in r²SCAN+rVV10 both without spin and as a triplet. For the charge of +1, where they lay 0.07 eV apart, the triplet puts a hole into the valence band, and so isn't counted as a state of the defect; its total energy is 0.10 eV lower than the closed shell's. With the true, wider gap the defect might hold such a triplet, so the spin at +1 is unsure in r²SCAN+rVV10. For the charge of −1, where they lay 0.22 eV apart, the triplet was then relaxed in VASP too, and there it lies 0.07 eV lower than the closed shell, and so takes its place. So the spin at −1 is unsure in r²SCAN+rVV10. The same test on that triplet gave a quintet, which lies 0.05 eV higher than the triplet. So the spin at −1 is unsure in r²SCAN+rVV10. No state with opposed spins and no net moment was sought.", "At a charge of −1 the defect can capture a hole from the valence-band top, which frees 0.84 eV. The energy that the atoms then give to phonons is uncertain, since before they move the captured carrier may lie partly in a band, so it isn't given, and nor is what follows from it. Any error in HSE06's gap passes into these energies.", "This method gives each carrier all of its band edge's move from r²SCAN to HSE06, or none of it, though a carrier may really take a part. Carriers that several atoms near the defect share are given none, which may leave the calculated state too low at a charge of +1 and 0. So the energy at a charge of +1 turns on that, and isn't settled. That leaves the list of stable charges and the level (+1/0) unsettled.", "These numbers aren't settled, and are only for information. The charges that came out stable are +1, 0 and −1. With the Fermi level at the valence-band top, the formation energy came out at 0.06 eV at a charge of +1. Counted from the valence-band top, the runs put the level (+1/0) at 0.07 eV.", "Br₂ is taken as no richer than at 1000 K and 1 bar, and all else is at 0 K. With the Fermi level less than 0.12 eV below the conduction-band bottom its energy is below zero, so it would form until it had pushed the Fermi level back.", "The level (0/−1) lies inside r²SCAN's own conduction band, and would leave the gap if it moved with that edge to HSE06's. Each charge's spin was chosen at a k-point that splits degenerate levels, and in PBEsol unless another came close there or a triplet was run as above, so a higher one may be the true one. Only the nearest neighbours are listed, so longer bonds may be left out.", "The remaining notes are on the crystal's structure and ground state.", "In r²SCAN+rVV10, a gap as narrow as this crystal's is often half the real one, or less."]}, "run_times": {"this_property": ["Our DFT code, r²SCAN single point (32 atoms, 12 k-points): 16 s on 4 vCPUs (AMD EPYC).", "Our DFT code, r²SCAN single point (32 atoms, 60 k-points): 17 s on 16 vCPUs (AMD EPYC).", "Our DFT code, r²SCAN single point with band energies, 3 runs (32 atoms): from 9 s (24 k-points, bands at 4 k-points) to 27 s (36 k-points, bands at 39 k-points) on 16 vCPUs (AMD EPYC), summing to 58 s.", "Our DFT code, HSE06 single point with band energies (32 atoms, 12 k-points, bands at 2 k-points): 3.6 min on 32 vCPUs (AMD EPYC).", "Our DFT code, r²SCAN DFPT permittivity and Born charges with their ground state (32 atoms, 12 k-points): 12 min on 16 vCPUs (Intel Xeon).", "Our DFT code, r²SCAN DFPT Γ-point phonons with their ground state (32 atoms, 12 k-points): 86 min on 16 vCPUs (AMD EPYC).", "pydefect, finite-size charge corrections, 15 runs: 2 to 8 s each on 4 vCPUs, summing to 43 s.", "Our DFT code, r²SCAN+rVV10 relaxation of a supercell's atoms, to compare its spins, 6 runs (64 atoms, 1 k-point): from 66 s (3 steps) to 15 min (spin-polarised, 5 steps) on 4 vCPUs (Intel Xeon), summing to 43 min.", "Its runs, timed or not, include those on the perfect crystal, and any on an element, but not those behind its hull of competing phases."]}}